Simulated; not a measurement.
{"formula": "Sc6InBi", "space_group": "P4/mmm", "property": "Bader charges", "method": {"name": "r²SCAN, with Bader's analysis of the density", "program": "our DFT code", "known_error": "In our tests on over 100 crystals, our DFT code's and VASP's mean charges of an element differed by 0.01 e in the median, and by about 0.3 e at most, in perchlorates, where our DFT code's match a calculation with all the electrons."}, "notes": ["Sites are numbered by element in the order of the structure's list, and are given only where an element's atoms differ by 0.05 e or more.", "A Bader charge is not an oxidation state: in a salt it's usually smaller, and in an alloy it also counts how the atoms share the space.", "Our own script averages the atoms' charges, and gives any maximum of the density on a bond between two like atoms of a non-metal or metalloid to those atoms.", "Electrons between the atoms, as in an electride, count as an atom's unless the density has a maximum there.", "The values leave out spin–orbit coupling.", "The remaining notes are on the crystal's structure and ground state.", "r²SCAN can give a metal moments that are too large, or that the real one lacks, and can choose the wrong order."], "values": {"mean_charges_e": {"Sc": 0.77, "In": -2.5, "Bi": -2.12}, "charges_of_unlike_sites_e": {"Sc1": 0.88, "Sc2": 0.63, "Sc3": 0.77}, "mean_basin_volumes_Å3": {"Sc": 17.7, "In": 40.4, "Bi": 42.1}}, "structure": {"cell": {"a": 4.556, "c": 9.103}, "sites": [["Sc", "1a", 0, 0, 0], ["Sc", "1b", 0, 0, 0.5], ["Sc", "4i", 0, 0.5, 0.2431], ["In", "1c", 0.5, 0.5, 0], ["Bi", "1d", 0.5, 0.5, 0.5]], "relaxed_in": "r²SCAN", "starting_structure": "a calculated one from the Alexandria database"}, "ground_state": {"method": "r²SCAN", "program": "our DFT code", "energy_above_hull_meV_per_atom": 49, "magnetic_order": "ferromagnetic"}, "run_times": {"this_property": ["Our DFT code, r²SCAN single point with Bader charges (8 atoms, 512 k-points, spin-polarised): 67 s on 4 vCPUs (AMD EPYC)."]}}